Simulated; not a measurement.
{"title": "On bare anatase TiO₂(101), In(CH₃)₃ converts the oxide: one Ti atom leaves with CH₃ ligands, and the rest of the reagent stays", "sort": "conversion", "process": "A model of a step in thermal atomic layer etching. Materials and reagents are varied systematically, so this pair needn't be a known or workable etch.", "surface": "bare anatase TiO₂(101). The reacting atom is one of the top Ti atoms, chosen for its low coordination. It starts with 5 O as neighbours.", "notation": "Each energy is that of its equation's right side less the left, so it's negative where energy is released. What isn't in square brackets is a gas.", "series": [{"series": "On oxides, In(CH₃)₃ converts the oxide: a metal atom leaves with CH₃ ligands, and the rest of the reagent stays", "what_changes": "the surface", "here": "bare anatase TiO₂(101)"}, {"series": "On bare anatase TiO₂(101), a reagent converts the oxide: one Ti atom leaves with CH₃ ligands, and the rest of the reagent stays", "what_changes": "the reagent", "here": "In(CH₃)₃"}, {"series": "On bare anatase TiO₂(101), M(CH₃)₃ converts the oxide: one Ti atom leaves with CH₃ ligands, and the rest of the reagent stays", "what_changes": "the central atom M", "here": "In"}], "method": {"slab": "The slab was cut from the bulk crystal, with 4 corrugated layers, of which the lowest is held. Its back is bare and relaxed. For this record DFT relaxed all but the 48 held atoms of the slab's 192 (Ti₆₄O₁₂₈), in a periodic cell of 12.73 by 12.73 Å at 107° (1.55 nm²) that is 32.5 Å high.", "dft": "Plane-wave PAW DFT in our DFT code, with a cutoff of 570 eV (around which the plane waves fade out), the Γ point alone, Gaussian smearing of 0.02 eV and a dipole correction. Each gas is one molecule in a box, at the same cutoff. Structures were converged on r²SCAN+rVV10's own forces, to 0.03 eV/Å unless a doubt says otherwise, by our optimiser, in which a learned potential only chooses the next point. Each energy is then a single point with a search for lower electronic states, magnetic ones included. The values in HSE06-D3(BJ), rev-vdW-DF2, RPBE and ωB97M-V are such single points on r²SCAN+rVV10's structures, and not those methods' own minima or saddles. RPBE has no dispersion term, so can put a state that dispersion binds, as it does a large adsorbed molecule, far too high. The values on a finer k-mesh are single points on the same structures.", "search": "Each changed surface was searched with the potential PET-MAD-S 1.6, learned from r²SCAN without spin, with D3(BJ) added, in 480 relaxations from random starts, short hot dynamics, ligands placed anew and hops of anions. Only forms in which every ligand is whole and bonded to some metal atom or the new centre, and no other metal atom has moved by over 1.6 Å, were counted. Those counts include a deeper search, from new starts and with more moves of anions, for the surface with 2 In in place of its Ti atom, and 2 CH₃ adsorbed. Molecules' shapes and spins were searched with the learned potential OrbMol-v2. DFT relaxed the lowest one or few of each, and its own lowest is given. A lower form may exist."}, "known_errors": ["This sort of step hasn't been checked against measurements on surfaces.", "A search with twice the effort and another seed led DFT to a form of one of the changed surfaces over 0.1 eV lower in 11 of 46 repeated cases (by up to 1.33 eV). Those repeats were made without any deeper search. On halides, slabs with 1.5 to 2.1 times the atoms changed 12 cases' energies by 0.076 eV on average (2.1% of their mean size), and by at most 0.22. VASP, on the same structures and where it found the same total moments, changed 26 cases' energies by 0.035 eV on average (1.3% of their mean size), and by at most 0.18. A finer k-mesh changed 24 cases' energies by 0.007 eV on average (0.2% of their mean size), and by at most 0.08.", "With two or more ligands on the atom, one search alone can miss a far lower form. ", "Molecules and crystals passed our check of the changes between like cases, against measured or tabulated enthalpies, which include the vibrations that these energies lack. r²SCAN+rVV10's mean errors, with their shares of the enthalpies' mean size, were 0.17 eV (5%) for 19 sublimations of halides, 0.10 eV (9%) for 13 gaseous dimers and adducts, 0.31 eV (33%) for 9 gas reactions that each exchange two to four F for Cl (half of it from InF₃ alone) and 0.33 eV (35%) for 4 reactions that form gaseous acetylacetonates. In the first two groups its values mostly lie above the enthalpies. On r²SCAN+rVV10's structures the four shares were 4, 8, 50 and 52% in HSE06-D3(BJ); 11, 10, 39 and 46% in rev-vdW-DF2; 43, 42, 41 and 53% in RPBE; 4, 5, 35 and 24% in ωB97M-V.", "Energies are electronic ones, extrapolated to no smearing, with no zero-point, thermal or entropy terms and no spin–orbit coupling. They hold for this slab and coverage, and the slab's size wasn't varied for this case.", "These are differences between minima. No barrier was calculated, nor any decomposition of the ligands, and each gas is the one written molecule, though some would condense or form larger ones.", "A conversion counts from the free reagent and the bare surface, so it includes the binding of all that stays. The merely adsorbed reagent may lie far lower, so a negative value doesn't show that the oxide is etched."], "values": [{"quantity": "energy of the conversion", "definition": "[the starting surface] + 2 In(CH₃)₃ → [the surface with 2 In in place of its Ti atom, and 2 CH₃ adsorbed] + Ti(CH₃)₄", "eV": {"r²SCAN+rVV10": 1.72, "HSE06-D3(BJ)": 1.86, "rev-vdW-DF2": 2.41, "RPBE": 3.49, "ωB97M-V": 1.76, "r²SCAN+rVV10 on a finer k-mesh": 1.72}, "agreement": "The 4 methods with dispersion agree on the sign, and span 0.69 eV, or 40% of r²SCAN+rVV10's value. RPBE, without dispersion, has the same sign as r²SCAN+rVV10."}], "notes": ["In the search for the surface with 2 In in place of its Ti atom, and 2 CH₃ adsorbed, the learned potential met a form 0.47 eV below its own lowest, in which a ligand broke up or bonded to another atom than a metal's, and which DFT didn't calculate. That form was passed over, so the state may be metastable."], "states": {"about": "All of these are r²SCAN+rVV10's, unless a key names another method. An atom's number is its place in the cell, and a bonded neighbour is any atom within about 1.3 times the sum of the covalent radii. A slab's gap and edges are those of the whole thin slab at its k-points, surface states and underside included, so they aren't the material's own. Where a molecule has no bound empty level, its LUMO is a state of its box. The dipole is the whole cell's, and is positive where its positive end is on top. Numbers differ from state to state. Positions are those of the reacting atom, its ligands and their bonded neighbours, or of the atoms around a vacancy, with the vacuum along +z.", "each": [{"state": "the starting surface", "formula": "Ti₆₄O₁₂₈", "bonded_neighbours_Å": {"Ti181": "O149 1.77, O189 1.82, O173 1.97, O175 1.97, O164 2.03"}, "bonds_that_tie_it_to_the_surface_Å": {"Ti181": [1.77, 1.82, 1.97, 1.97, 2.03]}, "bader_charges_e": {"Ti181": 2.29}, "gap_eV": {"r²SCAN+rVV10": 2.84, "HSE06-D3(BJ)": 3.98}, "band_edges_from_the_vacuum_eV": {"r²SCAN+rVV10": {"highest_filled": -7.83, "lowest_empty": -4.99}, "HSE06-D3(BJ)": {"highest_filled": -8.55, "lowest_empty": -4.58}}, "dipole_e_Å": 0.01, "positions_Å": "O149 4.03 8.75 16.42; O164 6.37 7.03 17.39; O173 4.08 6.37 18.14; O175 6.32 9.41 18.14; Ti181 4.79 8.19 17.92; O189 3.51 9.14 18.80"}, {"state": "In(CH₃)₃", "formula": "InC₃H₉", "bonded_neighbours_Å": {"In1": "C2 2.17, C6 2.17, C10 2.17"}, "bader_charges_e": {"In1": 1.23, "C10": -0.38}}, {"state": "the surface with 2 In in place of its Ti atom, and 2 CH₃ adsorbed", "formula": "In₂Ti₆₃C₂H₆O₁₂₈", "other_starts_relaxed_by_dft_lie_higher_by_eV": [0.01, 0.16, 0.25, 0.4], "bonded_neighbours_Å": {"In192": "O188 2.07, O173 2.08, O149 2.08, O175 2.11, O164 2.12", "In193": "C194 2.15, C198 2.15, O188 2.18, O190 2.25"}, "bonds_that_tie_it_to_the_surface_Å": {"In192": [2.07, 2.08, 2.08, 2.11, 2.12], "In193": [2.18, 2.25]}, "ligands'_bonds_to_metal_atoms_Å": ["CH₃: C194–In193 2.15", "CH₃: C198–In193 2.15"], "bader_charges_e": {"In192": 1.99, "In193": 1.47, "C194": -0.41, "C198": -0.36, "sum over the ligands": -0.73}, "gap_eV": {"r²SCAN+rVV10": 2.43, "HSE06-D3(BJ)": 3.36}, "band_edges_from_the_vacuum_eV": {"r²SCAN+rVV10": {"highest_filled": -6.86, "lowest_empty": -4.43}, "HSE06-D3(BJ)": {"highest_filled": -7.39, "lowest_empty": -4.03}}, "dipole_e_Å": 0.48, "positions_Å": "O149 3.87 8.80 16.45; O164 6.43 6.97 17.44; O173 4.08 6.19 18.31; O175 6.46 9.45 18.24; O188 3.44 9.46 18.95; O190 5.63 12.05 18.82; In192 4.82 8.13 18.18; In193 4.35 10.92 20.29; C194 2.74 12.26 20.79; H195 2.92 13.28 20.48; H196 1.79 11.90 20.39; H197 2.62 12.26 21.88; C198 5.82 9.76 21.35; H199 5.87 8.74 20.97; H200 6.80 10.21 21.22; H201 5.58 9.73 22.41"}, {"state": "Ti(CH₃)₄", "formula": "TiC₄H₁₂", "bonded_neighbours_Å": {"Ti1": "C2 2.07, C10 2.07, C14 2.07, C6 2.07"}, "bader_charges_e": {"Ti1": 1.93, "C2": -0.47, "C6": -0.47, "C10": -0.48, "C14": -0.47}, "homo_lumo_gap_eV": {"r²SCAN+rVV10": 4.02, "HSE06-D3(BJ)": 5.35}, "positions_Å": "Ti1 8.28 8.24 8.99; C2 7.58 7.26 10.67; H3 8.01 7.71 11.57; H4 6.49 7.34 10.73; H5 7.85 6.20 10.63; C6 7.21 7.62 7.33; H7 6.17 7.99 7.39; H8 7.66 8.01 6.42; H9 7.19 6.53 7.28; C10 10.28 7.80 8.72; H11 10.83 7.95 9.65; H12 10.41 6.76 8.40; H13 10.71 8.46 7.95; C14 8.05 10.28 9.23; H15 7.03 10.52 9.55; H16 8.74 10.66 10.00; H17 8.25 10.80 8.29"}]}, "run_times": ["r²SCAN+rVV10 relaxation in our DFT code, with the learned potential PET-MAD choosing the steps, 6 runs (192 to 201 atoms): 87 to 559 s each on 16 vCPUs (AMD EPYC, Intel Xeon).", "r²SCAN+rVV10 single point in our DFT code, with a search for lower electronic states, 7 runs (192 to 201 atoms): 273 to 970 s each on 16 vCPUs (AMD EPYC, Intel Xeon, Intel Xeon 6975P-C).", "search for low forms with the learned potential PET-MAD and D3(BJ), 4 runs (195 to 201 atoms): 4,528 to 7,698 s each on 16 vCPUs (AMD EPYC).", "search for low forms with the learned potential PET-MAD and D3(BJ) (192 atoms): 4,160 s on 32 vCPUs (AMD EPYC).", "rev-vdW-DF2 single point in our DFT code, with a search for lower electronic states, 2 runs (192 to 201 atoms): 201 to 209 s each on 16 vCPUs (AMD EPYC, Intel Xeon 6975P-C).", "RPBE single point in our DFT code, with a search for lower electronic states, 2 runs (192 to 201 atoms): 111 s each on 16 vCPUs (AMD EPYC, Intel Xeon).", "HSE06-D3(BJ) single point in our DFT code, with a search for lower electronic states (192 atoms): 30 s on one H200.", "ωB97M-V single point in our DFT code, with a search for lower electronic states (192 atoms): 55 s on one H200.", "a run of our DFT code that needed more memory (192 atoms): 1,628 s on 16 vCPUs (Intel Xeon).", "r²SCAN+rVV10 single point in our DFT code, with a search for lower electronic states (192 atoms): 437 s on 32 vCPUs (Intel Xeon).", "search for a molecule's low forms with the learned potential OrbMol-v2, 2 runs (13 to 17 atoms): 16 to 36 s each on 8 vCPUs (AMD EPYC, Intel Xeon).", "r²SCAN+rVV10 relaxation of a molecule in our DFT code, with the learned potential OrbMol-v2 choosing the steps, 2 runs (13 to 17 atoms): 21 to 25 s each on 16 vCPUs (AMD EPYC).", "r²SCAN+rVV10 single point of a molecule in our DFT code, with a search for lower electronic states, 4 runs (13 to 17 atoms): 53 to 385 s each on 8 vCPUs (AMD EPYC, Intel Xeon).", "rev-vdW-DF2 single point of a molecule in our DFT code, with a search for lower electronic states, 2 runs (13 to 17 atoms): 32 to 35 s each on 8 vCPUs (AMD EPYC).", "RPBE single point of a molecule in our DFT code, with a search for lower electronic states, 2 runs (13 to 17 atoms): 19 s each on 8 vCPUs (AMD EPYC).", "HSE06-D3(BJ) single point of a molecule in our DFT code, with a search for lower electronic states, 2 runs (13 to 17 atoms): 9 to 15 s each on one H200.", "ωB97M-V single point of a molecule in our DFT code, with a search for lower electronic states, 2 runs (13 to 17 atoms): 15 to 29 s each on one H200.", "HSE06-D3(BJ) single point in our DFT code, with a search for lower electronic states (201 atoms): 33 s on one H100.", "ωB97M-V single point in our DFT code, with a search for lower electronic states (201 atoms): 84 s on one H100."]}